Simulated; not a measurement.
{"formula": "Te", "space_group": "C2/m", "property": "Seebeck coefficient against doping and temperature", "of": {"carriers": "electrons"}, "method": {"name": "Boltzmann equation at a constant relaxation time, on HSE06's bands with spin–orbit coupling, as our own script fitted them to its levels and r²SCAN's", "program": "The DFT code and BoltzTraP2 26.3.1", "known_error": "In our tests on five undoped semimetals at 300 K, it had the wrong sign in two, and missed the measured coefficients by 8 to 79 μV/K, while it gave another, Fe₂VAl, a false gap of about 1 eV. In later tests with the DFT code on ScAs and WSi₂, whose bands overlap by over 1 eV, it had the right signs, and missed their small coefficients by up to 7 μV/K. Our only test on a doped crystal whose bands overlap by over 0.1 eV in r²SCAN was Cu₃SbSe₄, which is really a semiconductor, and there it missed measured coefficients by up to 370 μV/K."}, "notes": ["BoltzTraP2 interpolated the bands from 647 k-points that symmetry leaves distinct, and misses further points near the edges by about 63 meV.", "Each mass is that of one parabolic band with as many electrons and the same conductivity or Seebeck coefficient. Those are of the electrons alone, and count the undoped crystal's own among them.", "The values without an axis are for grains of all orientations side by side. In so low a symmetry the axes are the conductivity's principal ones, which are found anew at each doping and temperature.", "While one sign of carrier conducts, the coefficient depends on how the relaxation time changes with energy, and not on its length. The second set of values has scattering in proportion to the density of states, which in doped crystals missed measurements by more, nearly always falling short, and sometimes had the wrong sign. Among undoped semimetals it had the measured sign in CoSi, NbP, NbAs, TaAs and ScAs, but on r²SCAN's bands not in Fe₂VAl.", "Doping only moves the Fermi level in the static crystal's bands, which is crude at 10²¹ per cm³. Phonon drag and polarons are left out, and whether the crystal can be so doped or so heated isn't calculated."], "caution": "Some of these results are doubtful; see the notes after them.", "values": {"seebeck_coefficient_microvolt_per_K": null}, "structure": {"cell": {"a": 7.538, "b": 4.272, "c": 5.968, "beta": 90.81}, "sites": [["Te", "2a", 0, 0, 0], ["Te", "4i", 0.3119, 0, 0.3381]], "relaxed_in": "r²SCAN+rVV10", "starting_structure": "a calculated one from the Materials Project"}, "ground_state": {"method": "r²SCAN+rVV10", "program": "dft", "energy_above_hull_meV_per_atom": 58, "magnetic_order": "none"}, "notes_on_the_results": {"notes": ["The interpolation misses further points near the edges by about 63 meV, which is more than our check allows. So the figures are only a guide, and aren't counted as this crystal's values.", "The bands are r²SCAN's, corrected by a fit to HSE06's own levels at 112 k-points. Near the edges the fit misses a point that is left out of it by about 21 meV, on average.", "The bands have an overlap of 0.35 eV, against an overlap of 0.38 eV in r²SCAN with spin–orbit coupling. A narrow gap or an overlap can change much with the method, and these results with it.", "Within 0.3 eV of their bottom, the conduction bands have minima at a point near k = (0.02, 0, 0.42) (2 valleys), at a point near k = (0.23, 0, −0.18) (2 valleys, 0.06 eV higher), at a point near k = (0.26, 0.09, −0.5) (4 valleys, 0.22 eV higher), at a point near k = (0.05, 0.14, 0.05) (4 valleys, 0.26 eV higher) and further off at other points. Here k is in the reciprocal axes of the conventional cell. Valleys with a barrier of under 15 meV between them count as one.", "If the real crystal has a gap, even HSE06 may leave it too narrow or closed, since the structure was relaxed without one, which can move the bonds that set it.", "The undoped crystal's own electrons and holes change the coefficient by 10 μV/K or more up to 10²⁰ per cm³ at 300 K, up to 10²⁰ at 600 K and up to 10²¹ at 900 K, and the second set's often at heavier doping and lower temperature too. Those values, of which some even have their sign reversed, hang on the overlap, and on giving electrons and holes the same relaxation time.", "The undoped values hang on the overlap, and the coefficient above all on the assumption that electrons and holes have the same relaxation time.", "The highest power factor is sought among the dopings of 10¹⁷ to 10²¹ per cm³ that give the coefficient the carriers' own sign, and leave the Fermi level within 0.5 eV of the overlap. At 600 and 900 K it is still rising at one of those limits. At 300 and 600 K its coefficient is under 100 μV/K in size, so the carriers' own conduction of heat would leave a poor thermoelectric.", "The remaining notes are on the crystal's structure and ground state.", "The crystal lies 58 meV per atom above another structure of this formula, a measured one (COD 9008580) in space group P3_221, whose strongest bonds, judged by their lengths, form chains.", "Spin–orbit coupling takes the ground state's density of states at the Fermi level from 0.16 to 0.20 per eV per atom."]}, "run_times": {"this_property": ["r²SCAN single point (3 atoms, 96 k-points): 4 s on 4 vCPUs (AMD EPYC).", "r²SCAN single point (3 atoms, 2,560 k-points): 10 s on 16 vCPUs (AMD EPYC).", "r²SCAN single point with band energies, 3 runs (3 atoms, 480 k-points): from 8 s (bands at 80 k-points) to 19 s (bands at 612 k-points) on 4 vCPUs (AMD EPYC), summing to 36 s.", "r²SCAN single point with band energies (3 atoms, 480 k-points, bands at 2,188 k-points): 12 s on 16 vCPUs (AMD EPYC).", "r²SCAN+SOC single point with band energies, 8 runs (3 atoms, 600 k-points): from 7 s (bands at 4 k-points) to 16 s (bands at 153 k-points) on 16 vCPUs, summing to 88 s.", "Gaussian-process model of a hybrid's correction to the bands, 5 runs: 1 to 2 s each on 4 vCPUs (Intel Xeon), summing to 6 s.", "HSE06+SOC single point with band energies, 4 runs (3 atoms, 75 k-points, light settings): from 3.6 min (bands at 20 k-points) to 4.5 min (bands at 28 k-points) on 16 vCPUs (AMD EPYC), summing to 16 min.", "BoltzTraP2, band interpolation and Boltzmann transport (3 atoms, 6 bands, 647 irreducible k-points): 12 s on 4 vCPUs (Intel Xeon).", "BoltzTraP2, band interpolation and search for valleys (3 atoms, 6 bands, 647 irreducible k-points): 6 s on 4 vCPUs (Intel Xeon).", "Together these used 4.7 vCPU-hours."]}}